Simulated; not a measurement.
{"formula": "Ca2AgSbSe4", "space_group": "P2/m", "property": "orbital make-up of the electronic states", "method": {"name": "r²SCAN+rVV10, with Löwdin's projections of the states", "program": "our DFT code", "known_error": "In our tests on 61 crystals, our DFT code and VASP agreed within 0.05 eV on a centre and 1 point on a share nine times in ten, but another choice of orbitals often changes a share by 10 to 60% of itself, and typically moves a centre by 0.1 eV, or by 0.3 for an early metal's d and 0.7 for a metal's p."}, "notes": ["Our DFT code projects the states on free atoms' orbitals, made orthogonal by Löwdin's method, and our own script averages over energy, so counts and shares are approximate.", "A shell's centre is the mean energy of the middle 80% of its filled states, over all its element's atoms, and its marks are the means around their 10% and 90% points. Its count includes its share of the bonds, so a formally empty shell has one too.", "Energies are from the valence-band top, and states are counted down to −12 eV, or −17 for Sb 5s, Sb 5p and Se 4p. A shell may have gaps between its marks, so its centre is a mean and needn't be a level. Weight in a distant band can pull a mark far out, and the centre too.", "The shares of the highest filled and the lowest empty state are means over any states that are degenerate with them. Those within 0.3 eV can differ, since a flatter band nearby can outweigh that state.", "The rest of the states lies in shells that aren't named, such as most elements' outer s, or in no orbital, as between the atoms. Most metals' empty p shells aren't projected on, so their neighbours' counts and shares take in part of that weight.", "The empty d shell of Ca is projected on for the shares, and not for the counts.", "The d shell of Ca is wide enough to take in part of the neighbours' states, so its weight in the filled states can be too high.", "These states are calculated without spin–orbit coupling, which would split Sb 5p and Se 4p.", "The remaining notes are on the crystal's structure and ground state.", "r²SCAN+rVV10 puts Cu's and Ag's filled d levels too high, so such a compound's gap is typically 0.6 to 1.1 eV too narrow, and can close."], "values": {"filled_shells": {"Ag 4d": {"electrons_per_atom": 9.9, "centre_eV": -2.86, "lower_mark_eV": -3.7, "upper_mark_eV": -1.2}, "Sb 5s": {"electrons_per_atom": 2.0, "centre_eV": -8.49, "lower_mark_eV": -12.9, "upper_mark_eV": -1.1}, "Sb 5p": {"electrons_per_atom": 2.3, "centre_eV": null, "lower_mark_eV": null, "upper_mark_eV": -2.8}, "Se 4p": {"electrons_per_atom": 5.0, "centre_eV": -2.47, "lower_mark_eV": -4.5, "upper_mark_eV": -0.6}}, "shares_within_0.3_eV_of_the_valence_band_top_percent": {"Se 4p": 70, "Ag 4d": 21, "Ca 3d": 5, "Sb 5s": 1, "Sb 5p": 1, "the rest": 3}, "shares_within_0.3_eV_of_the_conduction_band_bottom_percent": {"Sb 5p": 54, "Se 4p": 16, "Ca 3d": 5, "the rest": 24}, "shares_of_the_highest_filled_state_percent": {"Se 4p": 78, "Ag 4d": 20, "the rest": 2}, "shares_of_the_lowest_empty_state_percent": {"Sb 5p": 56, "Se 4p": 10, "Ca 3d": 4, "the rest": 30}}, "structure": {"cell": {"a": 7.085, "b": 4.145, "c": 7.193, "beta": 109.51}, "sites": [["Ag", "1a", 0, 0, 0], ["Ca", "1e", 0.5, 0.5, 0], ["Ca", "1g", 0.5, 0, 0.5], ["Sb", "1f", 0, 0.5, 0.5], ["Se", "2m", 0.2442, 0, 0.745], ["Se", "2n", 0.2431, 0.5, 0.2514]], "relaxed_in": "r²SCAN+rVV10", "starting_structure": "a calculated one from the Alexandria database"}, "ground_state": {"method": "r²SCAN+rVV10", "program": "our DFT code", "energy_above_hull_meV_per_atom": 102, "magnetic_order": "none"}, "notes_on_the_results": {"notes": ["Part of Sb 5p lies far down, among the s bands, which pull its lower mark down to −11.4 eV, and can pull its centre too, which comes out at −4.76 eV, so neither is given as a value."]}, "run_times": {"this_property": ["Our DFT code, r²SCAN+rVV10 single point with density of states, 2 runs (8 atoms, 96 k-points, 1,008-point k-mesh for the density of states): 27 to 32 s each on 16 vCPUs (AMD EPYC).", "Of these, the runs added for the analysis of the shells (methods run: r²SCAN+rVV10) used 8.5 vCPU-minutes.", "Of these, the runs added for the analysis of the band edges (methods run: r²SCAN+rVV10) used 7.2 vCPU-minutes.", "A calculation may also rest on runs that weren't added for it."]}}